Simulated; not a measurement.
{"formula": "Sc3AuAl3Si2", "space_group": "P-62m", "property": "optical response and colour of a metal", "method": {"name": "r²SCAN", "program": "dft", "known_error": "In our tests on 21 metals, its reflectance near 633 nm missed the measured one by 4 percentage points in the median, but by 19 to 28 in copper, TiN and AuAl₂, and in an earlier test by 38 in VN."}, "notes": ["The spectrum is that of independent particles, without local fields or spin–orbit coupling. The free electrons' damping isn't calculated, but taken as 0.1 eV. The transitions between bands are smeared by 0.1 eV, and their lifetimes, which would smooth peaks and dips, are left out.", "A reflectance is a flat surface's at normal incidence, and the colour is that of its mirror reflection in daylight. They and ε are means over polarisations. The film is free-standing and has that mean ε, and the sunlight is AM1.5G. The sphere is far smaller than the wavelength, and a value for a range is a mean over photon energy. The dip is the lowest clear local minimum from 390 to 750 nm, and its place is only rough.", "The lowest plasmon is taken as the first energy at which ε₁ rises through zero with an ε₂ under 2, or under 5 if that zero is sharp. The strongest peak of energy loss can lie far higher. Over 8 eV ε₁ often grazes zero, so the plasmon can be many eV wide, and another zero could have counted. Its energy hasn't been tested against measurement."], "structure": {"cell": {"a": 6.674, "c": 4.065}, "sites": [["Sc", "3f", 0.4205, 0, 0], ["Au", "1a", 0, 0, 0], ["Al", "3g", 0.7518, 0, 0.5], ["Si", "2d", "1/3", "2/3", 0.5]], "relaxed_in": "r²SCAN", "starting_structure": "a calculated one from the Alexandria database"}, "values": {"unscreened_plasma_energy_of_free_electrons_eV": 3.32, "least_unscreened_plasma_energy_over_polarisations_eV": 2.14, "polarisation_of_plasmon_and_onset": "across c", "lowest_plasmon_eV": 15.58, "interband_onset_eV": null, "reflectance_percent": {"450 nm": 54, "550 nm": 56, "633 nm": 48, "650 nm": 48}, "permittivity_at_633_nm": {"ε1": 9.2, "ε2": 19}, "dip_in_reflectance": {"wavelength_nm": 390, "reflectance_percent": 45}, "interband_ε2": {"0.5 eV": 46, "0.75 eV": 32, "1 eV": 29, "1.25 eV": 21, "1.5 eV": 21, "2 eV": 20, "3 eV": 14, "5 eV": 8.9}, "colour_CIELAB": {"L*": 78, "a*": -3, "b*": 0, "C*": 4}, "sunlight_absorbed_by_an_opaque_piece_percent": 46, "daylight_through_a_10_nm_film_percent": 19, "width_of_hyperbolic_range_eV": 0.0, "absorption_of_a_small_sphere_in_water_um2_per_um3": {"400 to 700 nm": 12, "700 to 1350 nm": 5.3}, "mean_interband_ε2_from_800_to_2500_nm": 28}, "ground_state": {"method": "r²SCAN", "program": "dft", "energy_above_hull_meV_per_atom": 0, "magnetic_order": "none"}, "notes_on_the_results": {"notes": ["The free electrons' plasma energy is 3.32 eV (3.8 across c and 2.1 along c). The plasmon is given for light polarised across c, where the crystal conducts best. That polarisation's ε₁ first rises through zero at 1.19 eV, but with an ε₂ of 23 that is too damped to count as a plasmon. The lowest zero that is sharp, or has little loss, is the plasmon at 15.58 eV.", "Up to 8 eV, the mean ε₂ of the transitions between bands has local peaks of 26 at 2.2 eV and 17 at 3.6 eV. For light polarised across c, the ε₂ of the transitions between bands is already over 1 at 0.3 eV, the lowest energy that is looked at, so no onset is given. A clear window, in which it stays under 1 just above the plasmon, is looked for only where the plasmon lies under 5 eV.", "The absorption of a small sphere of it in water has no strong, clear peak between 0.5 and 5 eV, but rises to 61 μm² per μm³ by 5 eV. The sphere's plasmon needs ε₁ near −3.5 and a small ε₂.", "From 0.3 eV, the lowest energy that is looked at, to 1.18 eV, ε₁ is negative for one polarisation and positive for another, and that is the widest of several such stretches. But to count as hyperbolic it has to be larger in size than ε₂ in both, and no such range is 0.05 eV wide. Within that stretch it comes nearest at 0.49 eV, where ε is −52 + 65i across c and 24 + 39i along c."]}, "run_times": {"this_property": ["r²SCAN single point with independent-particle optics (9 atoms, 539 k-points, 98 bands, k·p interpolation between the k-points): 59 s on 4 vCPUs (AMD EPYC)."]}}